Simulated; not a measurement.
{"formula": "SrNbSi2O7", "space_group": "C2", "property": "magnetic ground state among collinear orders", "method": {"name": "r²SCAN", "program": "dft", "known_error": "On insulators without a U in our tests, it told rightly whether a magnet has a net moment or is an antiferromagnet in 124 of 135, missed measured ordered moments by 0.4 μB on average, and gave an order to 9 of 22 that really have none. Its competing phases and elements may have used any of our builds. Put on one zero, their energies agreed within 0.13 meV per atom in nine of ten, but about one magnetic run in fifty ended in another state."}, "notes": ["The moments are spins alone, and a site's is that within a sphere whose radius is about 0.4 of its atom's shortest bond. That holds only a third to three quarters of a 4d or 5d ion's spin."], "caution": "Some of these results are doubtful; see the notes after them.", "values": {"magnetic_order": "ferromagnetic", "kind_of_order_is_decided_in_this_method": false, "net_moment_μB_per_formula_unit": 1.0, "magnetisation_T": 0.084, "site_moments_μB": {"Nb": 0.47}, "list_of_orders": [{"order": "parallel spins", "energy_meV_per_magnetic_atom": 0}, {"order": "spins opposed in none of the Nb–Nb pairs at 4.67 Å and half at 5.54 Å", "energy_meV_per_magnetic_atom": 0.9}, {"order": "spins opposed in all of the Nb–Nb pairs at 4.67 Å and none at 5.54 Å", "energy_meV_per_magnetic_atom": 1.5}, {"order": "spins opposed in none of the Nb–Nb pairs at 4.67 Å and all at 5.54 Å", "energy_meV_per_magnetic_atom": 1.8}]}, "structure": {"cell": {"a": 6.96, "b": 8.612, "c": 4.672, "beta": 98.6}, "sites": [["Sr", "2a", 0, 0, 0], ["Nb", "2a", 0, 0.6016, 0], ["Si", "4c", 0.2109, 0.2758, 0.4279], ["O", "2b", 0, 0.2056, 0.5], ["O", "4c", 0.1387, 0.7821, 0.2772], ["O", "4c", 0.1763, 0.4358, 0.2456], ["O", "4c", 0.2134, 0.6403, 0.7779]], "relaxed_in": "r²SCAN", "starting_structure": "a calculated one from the Alexandria database"}, "ground_state": {"method": "r²SCAN", "program": "dft", "energy_above_hull_meV_per_atom": 65}, "notes_on_the_results": {"notes": ["By their coarse meshes of k-points, the list's energies can be several meV off.", "The magnetic order is undecided, since the lowest states are too close to rank with confidence. One of them has opposed spins and no net moment, and the values are for another.", "This is the lowest state found from seven collinear starts. The list's distances and energies, per Nb, are from rougher runs with fewer k-points, on the structure relaxed from parallel spins. With the full k-points, and relaxed only where that promised a gain, the best other state lies 0.9 meV per Nb higher. The gap depends on the order: in r²SCAN and on the same k-points, another state, with opposed spins and no net moment, has a gap that is 0.08 eV wider. In the rougher runs, an opposed order at +1.5 meV per Nb has a gap in r²SCAN that is 0.16 eV wider than parallel spins'. The list leaves out further states, from +2.3 up.", "Without a U, the gap in r²SCAN of a compound with moments on an open d shell can be several times too narrow."]}}